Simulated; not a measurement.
{"formula": "Ba8In6O17", "space_group": "C2/m", "property": "vacancy", "of": {"defect": "O vacancy", "charge": 0}, "method": {"name": "r²SCAN supercell, relaxed in a fixed cell", "program": "dft", "known_error": "In 25 pure metals the vacancy's energy was 0.3 eV from the measured one on average and up to 1.1 eV off, and O's in twelve oxides 0.8 eV and up to 1.9; no alloy or metallic compound was checked, and of magnetic compounds only two oxides, whose O vacancies were 0.3 and 0.9 eV too high."}, "notes": ["Only the neutral defect was calculated, though in a crystal with a gap a charged one may cost less.", "An element's sites are numbered in the order in which the structure lists them.", "The remaining notes are on the crystal's structure and ground state.", "The gap of an oxide of Zn, Cd, In or tetravalent Sn in r²SCAN is often half the real one."], "values": {"formation_energy_with_its_atom_put_in_its_element_eV": null, "element_as": null, "change_of_net_moment_muB": null}, "structure": {"cell": {"a": 6.122, "b": 29.406, "c": 6.107, "beta": 90.07}, "sites": [["Ba", "8j", 0.2429, 0.2055, 0.7654], ["Ba", "8j", 0.2431, 0.4316, 0.2573], ["In", "4i", 0.2368, 0, 0.2361], ["In", "8j", 0.229, 0.3598, 0.726], ["O", "2a", 0, 0, 0], ["O", "2b", 0, 0.5, 0], ["O", "2c", 0, 0, 0.5], ["O", "4g", 0, 0.3629, 0], ["O", "4h", 0, 0.1339, 0.5], ["O", "4h", 0, 0.3415, 0.5], ["O", "8j", 0.1841, 0.2074, 0.1946], ["O", "8j", 0.189, 0.432, 0.6927]], "relaxed_in": "r²SCAN", "starting_structure": "a calculated one from the Materials Project"}, "ground_state": {"method": "r²SCAN", "program": "dft", "energy_above_hull_meV_per_atom": 80, "magnetic_order": "none"}, "notes_on_the_results": {"notes": ["Its energy isn't settled. Of the 96 atoms over 5.0 Å away, it moves 12 by more than the 0.5 Å that is allowed. The largest such move is O's 2.89 Å, so the supercell may be too small for it, or the crystal unstable. The crystal itself has a lower form, into which the defect lets it relax. With the atom put back, the supercell of 124 atoms relaxes to 22 meV per atom under the crystal, or 2.75 eV in all. There O has moved furthest, by 2.94 Å, and to within 0.1 Å the space group is P1. In a supercell of 124 atoms that repeats every 12.2 Å, the calculation gave 1.95 eV for the vacancy on O5, against O₂ molecules. The vacancy is set against the supercell relaxed without it, which lies 2.75 eV under the undistorted crystal. A lone vacancy's energy in this crystal may be very different, so nothing here counts as a value. A learned potential (PET-OMat) finds the crystal itself ready to distort, as DFT does, so DFT started from the undistorted crystal. Other minima weren't looked for, and one may be lower.", "The remaining notes are on the crystal's structure and ground state.", "The crystal's relaxation began in space group P-1 with 31 atoms in the primitive cell, and ended within 0.03 Å of the higher symmetry of space group C2/m."]}, "run_times": {"this_property": ["The learned potential PET-OMat, relaxations of a supercell with a vacancy (123 atoms, 10 defect positions): 3.4 min on 16 vCPUs (Intel Xeon).", "r²SCAN relaxation in a fixed cell, 11 runs (8 k-points): from 2.1 min (123 atoms, 10 steps) to 7.7 min (123 atoms, 30 steps) on 16 vCPUs (AMD EPYC), summing to 54 min.", "r²SCAN single point, 24 runs: from 14 s (31 atoms, 32 k-points) to 5.5 min (123 atoms, 8 k-points, spin-polarised) on 16 vCPUs, summing to 54 min.", "Together these used 30 vCPU-hours.", "Its runs, timed or not, include those on the perfect crystal, but not any shared ones behind its element's energy."]}}